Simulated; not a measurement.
{"formula": "Y2In2SeS3", "space_group": "P3m1", "property": "a calculation that gave no result", "of": {"calculation": "a switching path"}, "method": {"name": "a switching path, for the crystal as relaxed in r²SCAN+rVV10", "program": "The DFT code for the ground state"}, "caution": "The crystal's structure or ground state is in some doubt; see the notes after the results.", "structure": {"cell": {"a": 3.983, "c": 15.096}, "sites": [["Y", "1a", 0, 0, 0], ["Y", "1a", 0, 0, 0.4925], ["In", "1b", "1/3", "2/3", 0.2438], ["In", "1c", "2/3", "1/3", 0.7508], ["Se", "1b", "1/3", "2/3", 0.6049], ["S", "1b", "1/3", "2/3", 0.9022], ["S", "1c", "2/3", "1/3", 0.1015], ["S", "1c", "2/3", "1/3", 0.3953]], "relaxed_in": "r²SCAN+rVV10", "starting_structure": "a calculated one from the Open Quantum Materials Database"}, "ground_state": {"method": "r²SCAN+rVV10", "program": "dft", "energy_above_hull_meV_per_atom": 87, "magnetic_order": "none"}, "notes_on_the_results": {"notes": ["The polarisation would be the change from a reference, a non-polar structure halfway to the reversed crystal, and each one that DFT was given couldn't be relaxed, or changed too far as it relaxed. The search found only far references, which take a large shear, or a shift of over 1.2 Å for some atom or 0.56 Å as a root mean square. A real crystal may well not switch by so long a route.", "The remaining notes are on the crystal's structure and ground state.", "At its size, the gap in r²SCAN+rVV10 is typically 20 to 40% too narrow, by our tests, and can be under half the real one."]}, "run_times": {"this_calculation": ["r²SCAN+rVV10 relaxation, 3 runs (8 atoms): from 15 s (486 k-points, 6 steps) to 36 s (240 k-points, 7 steps) on 16 vCPUs, summing to 69 s."]}}